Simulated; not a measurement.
{"film": "TiSi2", "face": "C49-TiSi₂(021)", "precursor": "Ti(CH3CH(CH3)O)4", "co_reactants": ["Si2H6"], "about": "A calculated cycle of thermal atomic layer deposition (ALD), in growth on one face of the film itself, so it says nothing of nucleation on another material. Its values are calculated, and use a measurement only where they say so. The precursor and the process may never have been tried, and volatility wasn't calculated. * marks an adsorbed species, (g) a gas and (s) a solid. Formulas show which atoms are joined, and no multiple bonds.", "caveat": "In rev-vdW-DF2's tests of this slab with Cl, CO and an adatom, a finer k-mesh than the energies' moved an energy of adsorption by up to 0.010 eV (0.7%), a wider cell (where the site was the same) by 0.01 eV (0.8%), and more held layers by 0.04 eV (3.3%), where the percentages are of those energies' mean size. By rev-vdW-DF2's static energies this ending would take up more Si even at the film's Si-poor limit, so a lone fragment here binds to a face that would probably be partly covered. The solid TiSi2 of a cycle's reactions is the usual form, against which this one's static energy is -0.015 eV an atom in rev-vdW-DF2. The film is taken to be this form of the crystal, though it may grow in another, or be amorphous.", "series": ["Thermal ALD on C49-TiSi₂(021) with Si2H6, in which the metal's precursor changes", "Thermal ALD on C49-TiSi₂(021) from Ti(CH3CH(CH3)O)4, in which the co-reactant changes", "Thermal ALD from Ti(CH3CH(CH3)O)4 and Si2H6, in which the film or its face changes"], "conditions": "Ti(CH3CH(CH3)O)4 at 10 Pa for 2 s, then Si2H6 at 100 Pa for 10 s, each followed by 5 s in vacuum.", "method": {"slab": "The slab was cut from the crystal at rev-vdW-DF2's lattice (a = 3.537, b = 13.585, c = 3.572 Å), and is 8.6 Å thick, with its lowest 56% of atoms held and Si outermost. In rev-vdW-DF2 it had the lowest surface energy, by only 0.1%, of 34 endings of 9 low-index faces that aren't polar, each in its smallest cell, at chemical potentials midway between those of the film's equilibria with its two neighbouring solids.", "dft": "Plane-wave PAW DFT in our DFT code. Each adsorbed fragment and each step was calculated alone on a slab about 11 to 14 Å wide. Learned potentials proposed poses and paths, and rev-vdW-DF2 gave the structures and the adsorbates' harmonic vibrations. r²SCAN+rVV10, optB88-vdW and RPBE are single points on those. optB88-vdW is close kin to rev-vdW-DF2, so their agreement shows little. RPBE has no dispersion, and can leave a molecule unbound on those structures, which acts as a false barrier to its landing, so its kinetics means little for bulky precursors.", "network": "The steps were listed by rule: the loss of each ligand, the scissions of small fragments, chosen transfers of H and of ligands, and the ways to volatile products. A step outside that list may be faster. A metal complex or silane that any of our cycles doses is taken only in the pose in which it lands, even where a step makes it on the face. Some have a form that is lower by 0.2 to about 2 eV, so such a step can be far too slow. A larger ligand breaks down only by the one or two routes that a rough search with the learned potential PET-MAD found easiest, and takes H in one order. That choice matters: for one Ru precursor, adding other cycles' carbon fragments cut the growth 7 to 600 times, and the precursor's own deposition thousands of times.", "rates": "Harmonic transition-state theory, on the adsorbates' own modes less a saddle's lowest, with those under 50 cm⁻¹ raised to that, and ideal gases with their full entropy. There's no tunnelling, and equivalent paths count once. Diffusion and a molecule's landing in its adsorbed state are assumed to have no barrier. An atom joins or leaves a solid, with no barrier, as a bare adatom. On a flat face a lone one usually lies well above the solid, so the last ligand may leave more easily at a real step or island. A metal atom can also do so with one of the face's O, as at a kink, and in a further run with one halogen. Either can give etching, which may or may not be real. Where DFT's layers of a compound film's own elements, or of Al or Zn, gather into islands, atoms also pass straight between those and the solids, which can speed etching as well as growth, though a step's values are a lone adatom's. Other atoms first have to leave theirs.", "simulation": "Our own mean-field rate equations, with 15 sites a nm² and nothing fitted to measurements, ran from the clean face for up to 100 cycles. Residues can go on building up for thousands, so even a growth that isn't marked as still changing may later fall, or stop. By-products never return, one with a metal, Si or B but no C or H leaves no faster than its vapour pressure in that functional allows (where it isn't also a reactant, and the calculated solids and 100 Pa of O2 can make it up; RPBE's is often many powers of ten above the others', and can give false etching), and the face keeps its structure. In a cycle, residues stay on top and block the face, and a solid that their chemical potentials favour is only noted. The precursor was also run by itself, on the steps that all its cycles on this face share, and once more with its metal's carbides, nitrides, oxides and phosphides free to grow and one atomic layer of the film within reach. Any carbon of its own can also become graphite, with no barrier, in a third such run, and in no other. In those three its own O, and its N except on a nitride, are crowded as its other fragments are. No other solid has a surface of its own, so the model can miss the growth of an oxide that ends a real window. The cycles ended sooner only where they repeated exactly, or were very slow to integrate. Any others are marked as still changing if their deposit varied by over 5% plus 0.005 atoms a nm² in the last 30, unless they swing. A swing's mean can depend on the time steps. The metal and each calculated compound of the film's two elements can grow, with no barrier to nucleation or to mixing, though a bare metal atom reaches a compound only through its pure solid, and one atomic layer of the earlier film can react in each cycle, or in the whole of a reactant's run by itself. Many windows rest on that depth. Si or B that nothing takes up stays adsorbed, so its dose limits itself by assumption. Bare foreign adatoms that are under 1e-20 a site name no solid, unless the face also holds islands of them, or bare carbon chains.", "crowding": "A fragment's binding weakens as in DFT's layers of it, or of one with the same two or more atoms other than H, and steeply beyond the densest, which a small cell can make too sharp for a large ligand. Any other, and NH3, is raised by the layer's spreading pressure times its van der Waals footprint, and if it's volatile by at most its binding. Any attraction in DFT's layers is left out, unless single atoms gather into islands. A gas with a calculated vapour pressure counts as volatile above 1e-4 Pa, a sharp switch that can itself start or stop the growth. Only this cycle's own layers lend their curves, so another cycle on this face may crowd the same fragment differently. A molecule that may lie on top of the layer takes almost no room, so one that evaporates slowly can pile up past a layer. A metal complex's saddle is raised as its reactants are, and any other by the mean of its two sides. There are no hydrogen bonds between unlike species, so NH3 and H2O are hindered too much. In 5678 of our rev-vdW-DF2 calculations of a fragment or a saddle in a layer of another, made after this rule was chosen, the mean rise was 0.52 eV, and 0.80 eV by this rule, whose mean error was 0.50 eV (77% of the rises' mean size). 40% of those layers were of O, CO, Cl or F, and 75% on pure metals. A full layer can jam, since a step's products need their whole size in it, which can give a false lack of growth. Growth can be very sensitive to those sizes: making one residue 7% smaller cut one cycle's a hundredfold, and giving fragments that differ only in H their own sizes, in place of one, moved some onsets by over 200 K, in several functionals alike. The model also assumes that H crowds only H, that bare metal atoms crowd only each other, that a co-reactant's own O, N, halogen, Si, B, Al or Zn species crowd only each other (but for O beside a halide or oxide precursor), and that all the rest crowd each other. In DFT's layers those groups do crowd each other. The assumption stands in for a real layer's defects and for reactions on top of it, so the groups' amounts can add up to more than a real face holds. One further run has a single group. Where a layer was calculated in two cells, and its lone fragment binds more strongly in the wider one than in the narrower, that gain is left out, as is any smaller repulsion."}, "checks_against_measurements": ["This model missed our pass mark against published processes (70% of each outcome right, and temperatures within 50 K, better than guessing their median and 75% in order). So did an earlier version, whose cases guided its changes. It ran at its own doses, on flat faces, and is fitted to no case, but wasn't built blind to any. Growth counted, self-limited or not, at any temperature that the paper tried, unless one foreign solid stayed favoured. The figures are rev-vdW-DF2's. Its new cases are too few for a pass. Of 6 processes that grew the metal, it grew it in 3, but all of those are just old cases with one more dose. In 6 that grew an oxide or a nitride, it grew no metal, but nothing else either. For 7 precursors, its temperatures of decomposition were a mean 219 K from the published ones (42% of the absolute temperature; +162 K with its sign), or 120 K (23%; +40 K) if their carbon can become graphite, against 85 K for guessing their median. Many of the published ones are only upper bounds, and one is disputed. On the old cases, which are no test of the changes, it grew the metal in 19 of the 24 that did (RPBE in 4, and rev-vdW-DF2 in 2 if every adsorbate crowds every other), and wrongly in 3 of the 11 that didn't. It was off by 78 K (16%; +58 K) in 18 lowest reported temperatures of growth, against 47 K for guessing, and by 267 K (50%; +255 K) in 8 of decomposition, or 126 K (24%; +37 K) with graphite, against 86 K. Temperatures outside 50 to 650 °C count as those ends, and without graphite 9 of the 15 precursors didn't decompose below 650 °C. Most of the processes that grew the metal burn the ligands of Ru, Rh or Ir, and none confirms the model's growth from a chloride, or of a silicide or an aluminide.", "The model also missed our pass mark on published processes for Co, Cu, Ni, Pt, W and four nitrides, with no silicide or aluminide among them. They were listed beforehand, but the model was then changed after runs on closely related cycles, and a few weren't calculated. In rev-vdW-DF2 it grew the metal in 13 of 15 that did (7 if every adsorbate crowds every other, and 4 in RPBE), though two of those were only a Cu precursor's own decomposition. The count stayed at 13 until more of nitrogen's steps were added, which made it 14, but that came after these results had been seen, so the gain is no test. It grew the metal in just 2 of 12 more that had been set aside as poorer tests. It grew a conducting nitride in 2 of 10 that did, and only from 450 °C. Of 28 that gave an oxide, another nitride or nothing, it wrongly grew the conductor in 11 (4 with that crowding), and nothing in 14. With O₂ or O₃ as the only co-reactant, all 12 processes of Co, Cu, Ni and W really gave oxides, but it gave the metal in 7. It was off by a mean 122 K (23% of the absolute temperature; +89 K with its sign) in 11 lowest reported temperatures of growth, most of all on the nitrides, against 79 K for guessing their median. In 11 temperatures of decomposition, many only bounds and none on Cu or Ni, it was off by 264 K (51%; +264 K), or 135 K (26%; +84 K) with graphite, against 66 K. Those figures count as 650 °C the 2 that didn't grow below that, and the 7 that didn't decompose (1 with graphite).", "Against the tabulated enthalpies of 26 whole reactions of 12 precursors (halides, carbonyls and RuO₄), for each molecule of precursor, the mean absolute error was 1.57 eV (47% of the mean size) in rev-vdW-DF2, 1.59 (47%) in r²SCAN+rVV10, 1.94 (57%) in optB88-vdW and 1.76 (52%) in RPBE. Every one was too far uphill in every method, so the methods' spread doesn't show this error. VASP repeated three of them in all but RPBE, and was a further 0.05 to 0.36 eV uphill (2% to 13% of the error). In rev-vdW-DF2, 93 differences between them of over 0.3 eV (5.1 on average) were 15% off, and 95% had the right sign. So rev-vdW-DF2 missed our pass mark (0.5 eV and 15%). For 3 that burn two precursors' ligands, the mean absolute error was 5.53 eV (8.9% of the mean size) in rev-vdW-DF2, 4.46 (7.1%) in r²SCAN+rVV10, 5.67 (9.1%) in optB88-vdW and 4.88 (7.8%) in RPBE. So rev-vdW-DF2 missed our pass mark (the same).", "Against 15 barriers of small molecules on Ru, Rh, Ir and NiAl, derived from measurements (three are those of functionals that match molecular beams, one of them RPBE), the mean absolute error was 0.41 eV (46% of the mean size) in rev-vdW-DF2, 0.50 (55%) in r²SCAN+rVV10, 0.35 (39%) in optB88-vdW and 0.16 (18%) in RPBE. On average rev-vdW-DF2 put the 7 from the gas 0.56 eV (77%) too low, the 5 splittings on the surface 0.29 eV (31%) too low and the 3 recombinations 0.28 eV (22%) too high. In rev-vdW-DF2, 29 differences between them of over 0.2 eV (0.87 on average) were 58% off, and 86% had the right sign. So rev-vdW-DF2 missed our pass mark (0.2 eV and 25%, with differences under 50% off and 85% right in sign). RPBE met it. Trends between faces are barely tested. No measured case had a halogen, a precursor or a large ligand, or was on Mo or a silicide.", "Against 9 binding energies of H, O and small molecules on Ru, Rh and Ir, derived from measurements, the mean absolute error was 0.33 eV (29% of the mean size) in rev-vdW-DF2, 0.49 (43%) in r²SCAN+rVV10, 0.33 (29%) in optB88-vdW and 0.29 (25%) in RPBE. In rev-vdW-DF2, all of them were too strong. RPBE's error is mostly that of NH₃ and two alkanes, which it binds too weakly or not at all. In rev-vdW-DF2, 7 differences between them of over 0.2 eV (0.61 on average) were 25% off, and 100% had the right sign. So rev-vdW-DF2 missed our pass mark (0.2 eV and 25%, with differences under 50% off and 85% right in sign). Trends between faces are barely tested. No measured case had a halogen, a precursor or a large ligand, or was on Mo or a compound."], "this_network": {"fragments": 60, "steps": {"with a saddle": 85, "with an estimated top": 3, "dropped, since a fragment of theirs falls apart by itself": 1}, "layers": 15}, "how_steps_are_given": "Each functional's list is the reaction energy and the barrier (electronic, in eV), and log10 of the rate constant per second at 200, 300 and 400 °C. All are for the bare face, and count from reactants that lie apart, so crowding changes them. A rate is the constant times each reactant's coverage, and a landing's is for one site at its dose's pressure. The bonds and the prefactor are rev-vdW-DF2's, and the prefactor goes with the electronic barrier at 300 °C. The lists of fastest steps rank only scissions, chosen transfers and desorption, and not additions or most other reverse steps, which may be faster.", "cycle": {"simulation": "rev-vdW-DF2's at 400 °C", "outcome": "no growth of TiSi2, with solid SiC favoured; the precursor by itself deposits more if its residues can form TiC", "route": "A closed route for one unit of film, which doesn't run at any useful rate. It's pieced together from the commonest steps in any of that simulation's cycles, with a preference for taking up a co-reactant and for ordinary by-products.", "net": {"reaction": "Ti(CH3CH(CH3)O)4(g) + Si2H6(g) → TiSi2(s) + 4 CH3C(CH3)O(g) + 5 H2(g)", "electronic energy, and free energy at 200, 300 and 400 °C with each gas at 1 bar, in eV": {"rev-vdW-DF2": [5.04, -0.41, -1.37, -2.34], "r²SCAN+rVV10": [5.69, 0.25, -0.72, -1.69], "optB88-vdW": [5.62, 0.18, -0.79, -1.76], "RPBE": [4.27, -1.17, -2.14, -3.11]}, "agreement": "The functionals agree on the sign at 300 °C, where they differ by up to 1.42 eV, or 113% of its mean size.", "by_other_methods": {"about": "Enthalpy at 298 K, partly from measurement. The gases and the solid's free atoms are in each method, in Gaussians, with rev-vdW-DF2's vibrations. The atoms condense by their elements' measured enthalpies of sublimation (CRC Handbook, 2000), and a compound forms from its elements in rev-vdW-DF2. It has no spin–orbit coupling, whose lowering of a heavy atom would put deposition further downhill. No rate or simulation uses it. Against the tabulated enthalpies of 12 reductions of gaseous halides and oxides by H₂, the mean absolute error was 0.46 eV (20% of the mean size) in ωB97M-V, 0.55 (23%) in ωB97M(2) and 0.35 (15%) in CCSD(T). So ωB97M-V missed our pass mark (0.5 eV and 15%). On the 26 reactions by which the slabs' methods were checked, the mean absolute error was 0.72 eV (21% of the mean size) in ωB97M-V, 0.85 (25%) in ωB97M(2) and 0.32 (9.4%) in CCSD(T). On the 3 that burn ligands, the mean absolute error was 1.68 eV (2.7% of the mean size) in ωB97M-V, 1.68 (2.7%) in ωB97M(2) and 0.32 (2.1%) in CCSD(T) (on the 1 that gave a value). No scored case had Rh or Ir.", "enthalpy_at_25_°C_eV": {"ωB97M-V": 3.83, "ωB97M(2)": 4.18}}}, "doses": [{"dose": "Ti(CH3CH(CH3)O)4", "sum": "Ti(CH3CH(CH3)O)4(g) + 2 Si* → TiSi2(s) + 4 CH3C(CH3)O(g) + 2 H2(g)", "steps": [{"step": "Ti(CH3CH(CH3)O)4(g) → Ti(CH3CH(CH3)O)4*", "rev-vdW-DF2": [-1.84, 0.0, 3.7, 3.6, 3.6], "r²SCAN+rVV10": [-2.12, 0.0, 3.7, 3.6, 3.6], "optB88-vdW": [-2.02, 0.0, 3.7, 3.6, 3.6], "RPBE": [0.65, 0.65, -12.5, -11.0, -10.0]}, {"step": "Ti(CH3CH(CH3)O)4* → Ti(CH3CH(CH3)O)3* + CH3CH(CH3)O*", "rev-vdW-DF2": [-0.75, 0.31, 9.8, 10.4, 10.8], "r²SCAN+rVV10": [-0.82, 0.37, 9.2, 9.9, 10.4], "optB88-vdW": [-0.66, 0.31, 9.8, 10.3, 10.7], "RPBE": [-0.7, 0.23, 10.7, 11.1, 11.4], "bonds_at_the_saddle": "Ti–O 2.93 Å", "log10_prefactor": 13.1}, {"step": "Ti(CH3CH(CH3)O)3* → Ti(CH3CH(CH3)O)2* + CH3CH(CH3)O*", "rev-vdW-DF2": [-0.58, 0.46, 7.7, 8.5, 9.2], "r²SCAN+rVV10": [-0.56, 0.49, 7.3, 8.2, 8.9], "optB88-vdW": [-0.6, 0.43, 7.9, 8.8, 9.3], "RPBE": [-0.32, 0.29, 9.5, 10.0, 10.4], "bonds_at_the_saddle": "Ti–O 2.94 Å", "log10_prefactor": 12.5}, {"step": "Ti(CH3CH(CH3)O)2* → Ti(CH3CH(CH3)O)* + CH3CH(CH3)O*", "rev-vdW-DF2": [-0.22, 0.53, 7.8, 8.8, 9.5], "r²SCAN+rVV10": [-0.31, 0.4, 9.1, 9.9, 10.4], "optB88-vdW": [-0.13, 0.59, 7.1, 8.2, 9.0], "RPBE": [-0.48, 0.0, 13.0, 13.1, 13.1], "bonds_at_the_saddle": "Ti–O 2.75 Å", "log10_prefactor": 13.4}, {"step": "Ti(CH3CH(CH3)O)* → Ti(CH3C(CH3)O)* + H*", "rev-vdW-DF2": [0.27, 0.94, 4.4, 5.9, 6.9], "r²SCAN+rVV10": [0.22, 0.97, 4.1, 5.6, 6.7], "optB88-vdW": [0.31, 0.99, 3.8, 5.4, 6.5], "RPBE": [0.6, 1.23, 1.3, 3.3, 4.7], "bonds_at_the_saddle": "C–H 2.03 Å", "log10_prefactor": 14.1}, {"step": "Ti(CH3C(CH3)O)* → Ti* + CH3C(CH3)O*", "rev-vdW-DF2": [0.7, 1.3, -1.5, 0.9, 2.6], "r²SCAN+rVV10": [0.75, 1.32, -1.8, 0.7, 2.4], "optB88-vdW": [0.69, 1.31, -1.6, 0.8, 2.5], "RPBE": [0.95, 1.3, -1.5, 0.9, 2.6], "bonds_at_the_saddle": "Ti–O 3.27 Å", "log10_prefactor": 12.3}, {"step": "CH3CH(CH3)O* → CH3C(CH3)O* + H*", "times": "3", "rev-vdW-DF2": [0.51, 1.58, -2.1, 0.6, 2.5], "r²SCAN+rVV10": [0.58, 1.72, -3.6, -0.6, 1.5], "optB88-vdW": [0.53, 1.61, -2.4, 0.3, 2.3], "RPBE": [0.68, 1.56, -1.9, 0.7, 2.6], "bonds_at_the_saddle": "C–H 1.60 Å", "log10_prefactor": 14.5}, {"step": "CH3C(CH3)O* → CH3C(CH3)O(g)", "times": "4", "rev-vdW-DF2": [1.5, 1.5, 3.4, 6.1, 7.9], "r²SCAN+rVV10": [1.57, 1.57, 2.7, 5.5, 7.4], "optB88-vdW": [1.57, 1.57, 2.7, 5.5, 7.4], "RPBE": [0.41, 0.41, 13.0, 13.1, 13.1], "log10_prefactor": 19.3}, {"step": "2 H* → H2*", "times": "2", "note": "Its top is the highest of several saddles.", "rev-vdW-DF2": [0.77, 0.95, 3.6, 5.5, 6.8], "r²SCAN+rVV10": [0.99, 1.16, 1.5, 3.7, 5.3], "optB88-vdW": [0.72, 0.92, 4.0, 5.9, 7.1], "RPBE": [0.57, 0.84, 4.9, 6.5, 7.7], "bonds_at_the_saddle": "H–H 0.77 Å", "log10_prefactor": 13.9}, {"step": "H2* → H2(g)", "times": "2", "rev-vdW-DF2": [0.05, 0.05, 11.1, 11.0, 11.0], "r²SCAN+rVV10": [0.04, 0.04, 11.2, 11.1, 11.0], "optB88-vdW": [0.06, 0.06, 11.0, 10.9, 10.9], "RPBE": [-0.01, 0.0, 11.7, 11.5, 11.4], "log10_prefactor": 11.5}, {"step": "Ti* → Ti(s)", "reaction_energy_eV": {"rev-vdW-DF2": 0.47, "r²SCAN+rVV10": 0.6, "optB88-vdW": 0.43, "RPBE": 0.49}}, {"step": "1/2 Ti(s) + Si* → 1/2 TiSi2(s)", "times": "2", "reaction_energy_eV": {"rev-vdW-DF2": -0.81, "r²SCAN+rVV10": -0.82, "optB88-vdW": -0.71, "RPBE": -0.78}}]}, {"dose": "Si2H6", "sum": "Si2H6(g) → 3 H2(g) + 2 Si*", "steps": [{"step": "Si2H6(g) → Si2H6*", "rev-vdW-DF2": [-0.37, 0.0, 5.0, 5.0, 4.8], "r²SCAN+rVV10": [-0.34, 0.0, 5.0, 4.9, 4.6], "optB88-vdW": [-0.39, 0.0, 5.0, 5.0, 4.9], "RPBE": [0.39, 0.39, -2.4, -1.5, -0.8]}, {"step": "Si2H6* → SiH3SiH2* + H*", "rev-vdW-DF2": [-1.21, 0.08, 12.4, 12.4, 12.5], "r²SCAN+rVV10": [-1.38, 0.04, 12.8, 12.7, 12.7], "optB88-vdW": [-1.03, 0.14, 11.7, 11.9, 12.0], "RPBE": [-0.91, 0.13, 11.9, 12.0, 12.1], "bonds_at_the_saddle": "Si–H 1.81 Å", "log10_prefactor": 13.1}, {"step": "SiH3SiH2* → SiH2* + SiH3*", "rev-vdW-DF2": [-0.47, 0.45, 8.5, 9.3, 9.8], "r²SCAN+rVV10": [-0.65, 0.5, 7.9, 8.8, 9.4], "optB88-vdW": [-0.47, 0.59, 7.0, 8.1, 8.8], "RPBE": [-0.43, 0.47, 8.3, 9.1, 9.7], "bonds_at_the_saddle": "Si–Si 2.65 Å", "log10_prefactor": 13.2}, {"step": "SiH3* → SiH2* + H*", "rev-vdW-DF2": [-0.03, 0.55, 7.9, 8.8, 9.4], "r²SCAN+rVV10": [-0.17, 0.63, 7.0, 8.1, 8.9], "optB88-vdW": [0.05, 0.58, 7.6, 8.6, 9.2], "RPBE": [0.04, 0.59, 7.4, 8.4, 9.1], "bonds_at_the_saddle": "Si–H 2.31 Å", "log10_prefactor": 13.6}, {"step": "SiH2* → SiH* + H*", "times": "2", "rev-vdW-DF2": [-0.49, 0.2, 11.7, 12.0, 12.3], "r²SCAN+rVV10": [-0.51, 0.33, 10.4, 10.9, 11.3], "optB88-vdW": [-0.42, 0.29, 10.8, 11.3, 11.6], "RPBE": [-0.53, 0.17, 12.0, 12.3, 12.5], "bonds_at_the_saddle": "Si–H 2.15 Å", "log10_prefactor": 13.8}, {"step": "SiH* → Si* + H*", "times": "2", "rev-vdW-DF2": [0.02, 0.42, 8.8, 9.5, 10.0], "r²SCAN+rVV10": [-0.03, 0.46, 8.4, 9.2, 9.7], "optB88-vdW": [-0.03, 0.39, 9.2, 9.8, 10.2], "RPBE": [0.08, 0.49, 8.1, 8.9, 9.5], "bonds_at_the_saddle": "Si–H 2.14 Å", "log10_prefactor": 13.2}, {"step": "2 H* → H2*", "times": "3", "values": "as above"}, {"step": "H2* → H2(g)", "times": "3", "values": "as above"}]}]}, "competing_reactions": {"fastest_steps_of_each_reactant_and_ligand": {"Ti(CH3CH(CH3)O)4*": [{"step": "Ti(CH3CH(CH3)O)4* → Ti(CH3CH(CH3)O)3* + CH3CH(CH3)O*", "values": "as above"}, {"step": "Ti(CH3CH(CH3)O)4* → Ti(CH3CH(CH3)O)4(g)", "rev-vdW-DF2": [1.84, 1.84, 2.6, 5.9, 8.1], "r²SCAN+rVV10": [2.12, 2.12, -0.4, 3.4, 6.0], "optB88-vdW": [2.02, 2.02, 0.7, 4.3, 6.7], "RPBE": [-0.65, 0.0, 13.0, 13.1, 13.1], "log10_prefactor": 22.1}, {"step": "Ti(CH3CH(CH3)O)4* → Ti(CH3CH(CH3)O)3(CH3C(CH3)O)* + H*", "rev-vdW-DF2": [-0.39, 1.23, 1.4, 3.4, 4.8], "r²SCAN+rVV10": [-0.42, 1.24, 1.3, 3.3, 4.8], "optB88-vdW": [-0.36, 1.29, 0.8, 2.9, 4.4], "RPBE": [-0.28, 1.53, -1.8, 0.8, 2.6], "bonds_at_the_saddle": "C–H 1.78 Å", "log10_prefactor": 14.2}], "Si2H6*": [{"step": "Si2H6* → Si2H6(g)", "rev-vdW-DF2": [0.37, 0.37, 12.3, 12.9, 13.1], "r²SCAN+rVV10": [0.34, 0.34, 12.7, 13.1, 13.1], "optB88-vdW": [0.39, 0.39, 12.2, 12.8, 13.1], "RPBE": [-0.39, 0.0, 13.0, 13.1, 13.1], "log10_prefactor": 16.2}, {"step": "Si2H6* → SiH3SiH2* + H*", "values": "as above"}, {"step": "Si2H6* → 2 SiH3*", "note": "Its top isn't a converged saddle, but is held where a learned potential's was. In DFT further bonds parted beyond its top.", "rev-vdW-DF2": [-1.65, 0.16, 10.6, 10.8, 11.1], "r²SCAN+rVV10": [-1.87, 0.18, 10.4, 10.7, 10.9], "optB88-vdW": [-1.55, 0.17, 10.5, 10.8, 11.0], "RPBE": [-1.39, 0.16, 10.6, 10.9, 11.1], "log10_prefactor": 12.3}], "CH3CH(CH3)O*": [{"step": "CH3CH(CH3)O* → CH3C(CH3)O* + H*", "values": "as above"}]}, "the_precursor_alone": {"about": "One dose and purge of the precursor on the clean face at 400 °C, in rev-vdW-DF2's simulation.", "gases_given_off_less_taken_up_per_nm2": {"H2(g)": 5.2, "CH3C(CH3)O(g)": 2.3, "Ti(CH3CH(CH3)O)4(g)": -0.87}, "left_on_each_nm2": {"Si*": 3.8, "C*": 3.4, "O*": 1.1}, "one_of_its_routes": "TiSi2(s) + Ti(CH3CH(CH3)O)4(g) → 2 TiSi(s) + 4 CH3C(CH3)O(g) + 2 H2(g)", "steps": [{"step": "Ti(CH3CH(CH3)O)4(g) → Ti(CH3CH(CH3)O)4*", "values": "as above"}, {"step": "Ti(CH3CH(CH3)O)4* → Ti(CH3CH(CH3)O)3* + CH3CH(CH3)O*", "values": "as above"}, {"step": "Ti(CH3CH(CH3)O)3* → Ti(CH3CH(CH3)O)2* + CH3CH(CH3)O*", "values": "as above"}, {"step": "Ti(CH3CH(CH3)O)2* → Ti(CH3CH(CH3)O)* + CH3CH(CH3)O*", "values": "as above"}, {"step": "Ti(CH3CH(CH3)O)* → Ti(CH3C(CH3)O)* + H*", "values": "as above"}, {"step": "Ti(CH3C(CH3)O)* → Ti* + CH3C(CH3)O*", "values": "as above"}, {"step": "CH3CH(CH3)O* → CH3C(CH3)O* + H*", "times": "3", "values": "as above"}, {"step": "CH3C(CH3)O* → CH3C(CH3)O(g)", "times": "4", "values": "as above"}, {"step": "2 H* → H2*", "times": "2", "values": "as above"}, {"step": "H2* → H2(g)", "times": "2", "values": "as above"}, {"step": "Ti* → Ti(s)", "values": "as above"}, {"step": "TiSi2(s) → TiSi(s) + Si*", "times": "2", "reaction_energy_eV": {"rev-vdW-DF2": 0.1, "r²SCAN+rVV10": 0.0, "optB88-vdW": -0.03, "RPBE": 0.07}}, {"step": "1/2 Ti(s) + Si* → 1/2 TiSi2(s)", "times": "2", "values": "as above"}]}, "by_thermodynamics": {"about": "Each reactant's most favourable overall reaction by itself or with the film, whatever its rate, among the calculated solids and this network's gases, by rev-vdW-DF2's free energy at 300 °C.", "Ti(CH3CH(CH3)O)4": {"reaction": "13/3 TiSi2(s) + Ti(CH3CH(CH3)O)4(g) → 2 SiO2(s) + 20/3 SiC(s) + 16/3 TiC(s) + 14 H2(g)", "electronic energy, and free energy at 200, 300 and 400 °C with each gas at 1 bar, in eV": {"rev-vdW-DF2": [-6.44, -15.76, -17.06, -18.38], "r²SCAN+rVV10": [-7.43, -16.75, -18.05, -19.36], "optB88-vdW": [-8.14, -17.47, -18.76, -20.08], "RPBE": [-1.7, -11.02, -12.32, -13.64]}, "agreement": "The functionals agree on the sign at 300 °C, where they differ by up to 6.44 eV, or 39% of its mean size."}, "Si2H6": {"reaction": "Si2H6(g) → 2 Si(s) + 3 H2(g)", "electronic energy, and free energy at 200, 300 and 400 °C with each gas at 1 bar, in eV": {"rev-vdW-DF2": [-0.58, -1.56, -1.74, -1.92], "r²SCAN+rVV10": [-0.48, -1.46, -1.64, -1.82], "optB88-vdW": [-0.52, -1.49, -1.67, -1.86], "RPBE": [-0.12, -1.1, -1.28, -1.46]}, "agreement": "The functionals agree on the sign at 300 °C, where they differ by up to 0.46 eV, or 29% of its mean size."}}, "decomposition_in_the_gas": {"method": "Single points in Gaussian bases in our DFT code, on PBE0-D3(BJ) structures, for the single steps that a search with the learned potential OrbMol-v2 found likeliest. Saddles have transition-state theory's rates, and bonds that break without one a ceiling, from rejoining at every collision. The rates are for 10 Pa of the vapour in 100 Pa of N2, and are forward ones alone, so less is lost where the products rejoin. Surfaces, chains and routes of several steps aren't counted, and can be far faster. Against 5 measured rates of silanes' and aluminium alkyls' eliminations at high pressure, the rates were off by a mean factor of 18.1 in ωB97M-V, 19.8 in PBE0-D3(BJ) and 86.0 in r²SCAN-D4. As free-energy barriers, in ωB97M-V, 8 differences between them of over 0.2 eV (0.68 on average) were 29% off, and 100% had the right sign. So ωB97M-V missed our pass mark (tenfold, with differences under 50% off and 85% right in sign). No transition metal's rate was checked, nor the slowing at low pressure. These rates aren't in the simulation.", "Ti(CH3CH(CH3)O)4": {"fastest_at_400_°C": "Ti(CH3CH(CH3)O)4 → TiH(CH3CH(CH3)O)3 + CH3C(CH3)O", "log10 of the calculated channels' forward rate per second at 200, 300 and 400 °C": {"ωB97M-V": [-7.2, -3.5, -0.9], "PBE0-D3(BJ)": [-8.4, -4.5, -1.8], "r²SCAN-D4": [-7.6, -3.8, -1.2], "ωB97M(2)": [-7.8, -4.0, -1.3]}}, "Si2H6": {"fastest_at_400_°C": "Si2H6 → SiH4 + SiH2", "doubts": ["Some of these results are doubtful; see the notes after them."], "log10 of the calculated channels' forward rate per second at 200, 300 and 400 °C": {"ωB97M-V": [-7.6, -3.8, -1.2], "PBE0-D3(BJ)": [-9.8, -5.4, -2.5], "r²SCAN-D4": [-9.9, -5.5, -2.6], "ωB97M(2)": [-8.0, -4.1, -1.5], "CCSD(T)": [-8.0, -4.1, -1.5]}, "notes_on_the_results": {"doubts": ["This molecule is one of the check's. At 327 °C and high pressure, ωB97M-V's rate for single molecules is 25 times too fast."]}}}}, "simulated_growth": {"about": "Simulated every 25 °C. Growth is the metal's atoms a nm² in the last cycle, and counts from 0.15. It's unlimited, as in chemical vapour deposition, if it's over 30 or if a dose of the precursor by itself still deposits over a quarter as much after 200 to 1,900 s of it, on the shared steps, which lack any traps or routes that this cycle's add. That deposit may then still be changing, by tenfold or more. What one reactant deposits otherwise is named at about that share, and etching is a net loss of the metal. Such rates assume an endless supply of gas. Self-limited growth needn't be saturated, since the cycle may clear the residues that stop a reactant by itself. A window is where growth is self-limited, the metal's share of the deposit is within 9 at.% of the film's, the precursor doesn't go on depositing with its residues, and no foreign solid is named. One is named only if it's favoured at the end of every dose (in unlimited growth, of the precursor's), among the elements and the incomplete set of compounds, nearly all binary, that were calculated. The face also has to hold over one atom a nm² of each of its foreign elements, even if only in whole ligands, so a solid may be favoured within a window too. Of several, the one that gains most for each of its atoms is named, though another may be more stable. All four functionals put every checked deposition from a halide, a carbonyl or RuO4 too far uphill, by about half of its enthalpy's mean size, so a lack of growth, or etching, may be false even where they agree.", "doubt": "Any metal from the precursor by itself grows at this compound face's rates, though it would soon cover the face, so such growth may be false. The precursor's carbon has no sink in the model's main runs, so any that stays shuts the face, and limits the growth by assumption. A lack of deposition by the precursor alone, or a window's upper end, is therefore no sign that it's stable. In the other limit, if its carbon can also become graphite with no barrier, which may be too easy, the precursor alone first goes on depositing at 200 °C in rev-vdW-DF2. Only bare C atoms and chains become graphite, so any other fragments can jam the face, and delay that by over 100 K.", "rev-vdW-DF2": {"°C": [100, 150, 200, 250, 300, 350, 400], "Ti in a cycle": [0, 0, 0, 0, 0, 0, 0], "Si in a cycle": [0, 0, 0, 0, 0, 0, 0], "Ti from the precursor alone, with no sink for its carbon": [0, 0, 0.028, 0, 0, 0, 0], "the same if its residues can form solids": [0, 0, 0.0082, 0.029, 0.053, 0.22, 0.29], "Ti from the precursor alone, if its residues can form solids, and its carbon graphite, with no barrier": [0, 0, 0.17, 2.4, 12, 48, 100], "still_changing_in_the_last_cycle": "525 to 575 °C", "C left in broken ligands by its first dose": [0.44, 4.1, 3.8, 3.5, 3.4, 3.4, 3.4], "at_400_°C_where_the_cycles_give_no_growth": {"left_on_each_nm2": {"Si*": 15, "C*": 3.5, "O*": 1.1}, "most_limiting_step": "Ti(CH3CH(CH3)O)4* → Ti(CH3CH(CH3)O)3* + CH3CH(CH3)O*, in the dose and purge of Ti(CH3CH(CH3)O)4. Its barrier on the bare face is 0.31 eV. Made ten times faster both ways, it raises the growth a few cycles later from 0.0021 to 0.009, the most of 13 tried that pile up no residue. Over the last 20 of 200 more cycles the mean growth is 0.0053 with that haste, and 0.0021 without."}}, "r²SCAN+rVV10": {"°C": [100, 150, 200, 250, 300, 350, 400], "Ti in a cycle": [0, 0, 0, 0, 0, 0, 0], "Si in a cycle": [0, 0, 0, 0, 0, 0, 0], "Ti from the precursor alone, with no sink for its carbon": [0, 0, 0.008, 0, 0, 0, 0], "the same if its residues can form solids": [0, 0, 0.0086, 0.033, 0.13, 0.071, 0.74], "Ti from the precursor alone, if its residues can form solids, and its carbon graphite, with no barrier": [0, 0, 0.023, 0.39, 3.7, 11, 40], "still_changing_in_the_last_cycle": "200 and 625 to 650 °C", "C left in broken ligands by its first dose": [0.2, 0.68, 3.5, 3.5, 3.4, 3.4, 3.4], "at_400_°C_where_the_cycles_give_no_growth": {"left_on_each_nm2": {"Si*": 15, "C*": 3.5, "O*": 1.1}, "most_limiting_step": "Ti(CH3CH(CH3)O)4* → Ti(CH3CH(CH3)O)3* + CH3CH(CH3)O*, in the dose and purge of Ti(CH3CH(CH3)O)4. Its barrier on the bare face is 0.37 eV. Made ten times faster both ways, it raises the growth a few cycles later from 0.00032 to 0.0026, the most of 13 tried that pile up no residue. Over the last 20 of 200 more cycles the mean growth is 0.00058 with that haste, and 0.00018 without."}}, "optB88-vdW": {"°C": [100, 150, 200, 250, 300, 350, 400], "Ti in a cycle": [0, 0, 0, 0, 0, 0, 0], "Si in a cycle": [0, 0, 0, 0, 0, 0, 0], "Ti from the precursor alone, with no sink for its carbon": [0, 0, 0.0078, 0, 0, 0, 0], "the same if its residues can form solids": [0, 0, 0.026, 0.0088, 0.012, 0.045, 0.1], "Ti from the precursor alone, if its residues can form solids, and its carbon graphite, with no barrier": [0, 0, 0.071, 0.28, 4.6, 18, 42], "still_changing_in_the_last_cycle": "550 to 575 °C", "C left in broken ligands by its first dose": [0.047, 0.87, 3.8, 3.5, 3.4, 3.5, 3.5], "at_400_°C_where_the_cycles_give_no_growth": {"left_on_each_nm2": {"Si*": 15, "C*": 3.5, "O*": 1.1}, "most_limiting_step": "Ti(CH3CH(CH3)O)4* → Ti(CH3CH(CH3)O)3* + CH3CH(CH3)O*, in the dose and purge of Ti(CH3CH(CH3)O)4. Its barrier on the bare face is 0.31 eV. Made ten times faster both ways, it raises the growth a few cycles later from 0.0009 to 0.0051, the most of 13 tried that pile up no residue. Over the last 20 of 200 more cycles the mean growth is 0.0025 with that haste, and 0.0009 without."}}, "RPBE": {"°C": [100, 150, 200, 250, 300, 350, 400], "Ti in a cycle": [0, 0, 0, 0, 0, 0, 0], "Si in a cycle": [0, 0, 0, 0, 0.0071, 0.02, 0], "Ti from the precursor alone, with no sink for its carbon": [0, 0, 0, 0, 0, 0, 0], "Ti from the precursor alone, if its residues can form solids, and its carbon graphite, with no barrier": [0, 0, 0, 0, 0, 0, 0], "still_changing_in_the_last_cycle": "375 to 400 and 525 °C", "C left in broken ligands by its first dose": [0, 0, 0, 0, 0, 0, 0], "at_400_°C_where_the_cycles_give_no_growth": {"left_on_each_nm2": {"Si*": 4.4}}}, "rev-vdW-DF2, if every adsorbate crowds every other": {"50 °C": "no growth of TiSi2, with solid SiO2 favoured", "75 to 125 °C": "no growth of TiSi2, with solid SiC favoured", "150 to 175 °C": "no growth of TiSi2, with solid C favoured", "200 °C": "no growth of TiSi2, with solid SiC favoured", "225 to 350 °C": "no growth of TiSi2", "375 to 475 °C": "no growth of TiSi2; the precursor by itself deposits more if its residues can form TiC", "500 to 650 °C": "no growth of TiSi2"}}, "one_simulated_cycle": {"about": "Cycle 100 of rev-vdW-DF2's simulation at 400 °C, on each nm². Only the largest amounts are given.", "doses": [{"dose": "Ti(CH3CH(CH3)O)4", "gases_given_off_less_taken_up": {"CH3C(CH3)O(g)": 0.0085}, "left_after_its_purge": {"Si*": 15, "C*": 3.5, "O*": 1.1}, "change_in_solids": {}}, {"dose": "Si2H6", "gases_given_off_less_taken_up": {"H2(g)": 0.0064}, "left_after_its_purge": {"Si*": 15, "C*": 3.5, "O*": 1.1}, "change_in_solids": {}}]}, "simulated_window_up_to_400_°C": {"rev-vdW-DF2": "none", "r²SCAN+rVV10": "none", "optB88-vdW": "none", "RPBE": "none", "agreement": "No functional has one.", "rev-vdW-DF2, if every adsorbate crowds every other": "none"}}